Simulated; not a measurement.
{"material": "amorphous Ta₅₃Ti₂₈Nb₁₁Si₈ oxide", "nominal_atomic_percent": {"Nb": 3.31, "O": 69.88, "Si": 2.41, "Ta": 15.96, "Ti": 8.43}, "how_its_cells_were_made": "The learned potential PET-MAD-S 1.6 cooled 6 melts of about 100 atoms (starting temperature 3800 to 4500 K) at 83 to 99 K/ps, with its pressure corrected to DFT's, to 45% of their starting temperature, and then to 300 K in a few ps. VASP, in r²SCAN+rVV10 without spin, then relaxed each glass's atoms and volume at 0 K. Springs kept the hot anions from pairing. So fast a quench leaves more disorder than a real glass has, and the composition may really crystallise or unmix.", "cell": "Number 1 of 6. One cell's values scatter about the glass's.", "atoms_in_the_cell": {"Nb": 4, "O": 70, "Si": 2, "Ta": 16, "Ti": 8}, "structure": {"method": "A learned potential's quench, last relaxed in r²SCAN+rVV10 by our DFT code.", "cubic_cell_side_angstrom": 11.163, "positions_angstrom": {"Nb": [[1.22, 0.72, 10.1], [7.17, 0.5, 7.07], [3.7, 8.76, 8.97], [9.06, 7.11, 1.44]], "O": [[5.35, 5.81, 8.28], [0.34, 4.84, 10.21], [7.03, 10.42, 5.49], [6.76, 5.05, 4.97], [0.95, 10.85, 4.79], [9.38, 10.19, 4.01], [2.14, 0.9, 0.55], [3.11, 6.21, 5.84], [2.85, 0.4, 6.56], [7.17, 7.55, 9.88], [5.12, 8.53, 7.44], [3.21, 10.63, 2.72], [2.8, 1.18, 9.15], [4.08, 2.85, 6.89], [10.39, 3.54, 8.07], [9.94, 0.11, 1.58], [0.73, 9.51, 2.52], [9.46, 5.49, 0.57], [7.59, 8.12, 4.52], [7.41, 9.86, 7.89], [8.98, 3.18, 10.29], [3.55, 1.55, 4.13], [3.45, 9.18, 4.88], [0.08, 2.18, 10.5], [0.6, 3.86, 1.73], [8.22, 8.91, 1.95], [2.64, 8.65, 7.26], [5.49, 7.46, 5.24], [7.63, 1.72, 8.63], [0.42, 10.15, 6.98], [5.46, 0.62, 7.84], [10.28, 1.35, 4.45], [3.56, 7.13, 9.63], [9.23, 0.92, 6.99], [7.41, 4.14, 8.24], [2.65, 4.64, 8.7], [4.83, 1.14, 1.58], [0.05, 4.54, 4.2], [0.96, 2.21, 6.07], [1.32, 7.45, 0.63], [0.54, 5.6, 6.7], [6.41, 2.81, 2.91], [2.05, 5.81, 2.84], [9.27, 5.95, 8.7], [7.71, 6.36, 2.53], [2.16, 9.57, 9.76], [0.12, 10.33, 10.6], [5.03, 9.67, 9.92], [2.54, 3.98, 4.84], [3.76, 5.24, 0.26], [0.2, 1.05, 8.29], [9.34, 0.44, 10.01], [6.83, 5.03, 10.5], [5.57, 9.34, 3.18], [7.18, 0.36, 2.56], [7.55, 7.18, 7.11], [9.92, 8.4, 11.13], [3.21, 8.11, 2.55], [6.87, 2.13, 0.39], [8.96, 3.42, 4.28], [10.52, 7.13, 2.48], [1.06, 7.43, 4.5], [3.37, 3.22, 2.17], [6.87, 1.97, 5.81], [0.45, 7.28, 8.97], [0.94, 1.52, 2.83], [5.05, 5.78, 2.94], [5.03, 3.14, 9.52], [9.5, 2.92, 1.84], [7.58, 10.11, 10.93]], "Si": [[3.97, 9.34, 3.3], [6.37, 1.56, 1.81]], "Ta": [[1.31, 7.71, 2.61], [10.89, 11.0, 3.2], [10.5, 3.86, 0.36], [9.65, 1.92, 8.87], [7.53, 9.82, 3.45], [3.57, 5.03, 2.05], [3.06, 1.28, 2.22], [7.2, 5.99, 8.63], [10.72, 2.98, 3.25], [10.96, 5.34, 8.48], [7.21, 3.29, 4.53], [2.81, 2.31, 5.62], [7.01, 3.28, 9.98], [11.02, 0.68, 6.3], [1.4, 5.6, 5.06], [0.63, 8.4, 10.38]], "Ti": [[2.07, 10.06, 6.12], [6.79, 9.28, 9.61], [4.01, 5.16, 9.47], [9.38, 10.35, 0.13], [6.49, 6.49, 3.9], [4.27, 1.9, 8.41], [3.91, 7.73, 6.09], [6.79, 8.54, 6.29]]}}, "density": {"method": "The volume that VASP's r²SCAN+rVV10 gave after the learned potential's quench.", "known_error": "It was 4% from the measured density (root mean square) in 45 oxide glasses and dense films.", "g_per_cm3": 5.76}, "thermal_conductivity": {"method": "Calculated by the harmonic theory of Allen and Feldman, in r²SCAN+rVV10 without spin, by our plane-wave PAW DFT code. That relaxed the cell's atoms again at its volume, to 0.003 eV/Å, and found its force constants by perturbation theory, at 500 eV and Γ. They were interpolated to 4×4×4 wavevectors, with the long-ranged forces of the Born charges. A mode's diffusivity sums its couplings to the others by the heat flux, and we gave that sum's delta function a Gaussian's standard deviation of 1.1 meV, which is four spacings of the lower half of the modes. The modes have Bose–Einstein statistics, and the structure is frozen at every temperature. Anharmonicity, the long free paths of sound waves, any electrons' heat and a film's interfaces are left out.", "known_error": "It usually reads low, and it failed its check on films. For about 55 bulk oxide glasses at room temperature, it gave a median 0.8 of the measured value, and 0.65 to 1.1 for eight in ten. About a quarter of those were measured as diffusivities, which we multiplied by our own heat capacities. For 19 oxide and nitride films the median was 0.8 too, but that range was 0.5 to 1.6, and it predicted the changes between one laboratory's films no better than assuming none. In–Zn and In–Ga–Zn oxides read 0.45 to 0.75, and no oxide of Hf or Zr could be checked. Other temperatures are nearly unchecked, and the cold values can be much lower still, as Si₃N₄'s was at 100 K.", "cautions": ["Some of these results are doubtful; see the notes after them."], "at_300_k_w_per_m_k": 0.729, "along_x_y_and_z_at_300_k_w_per_m_k": [0.753, 0.728, 0.705], "by_temperature_w_per_m_k": {"100 K": 0.379, "150 K": 0.513, "200 K": 0.607, "250 K": 0.677, "300 K": 0.729, "400 K": 0.798, "500 K": 0.839, "600 K": 0.865}, "notes_on_the_results": {"cautions": ["In this cell, some interpolated modes away from Γ are imaginary, and are left out."]}}, "dielectric_response": {"method": "Perturbation theory in r²SCAN+rVV10 by our DFT code, on a shifted 2×2×2 mesh, with the ions' part from the harmonic modes at Γ. One soft mode can dominate that part in a cell.", "known_error": "These weren't themselves checked against measurements. In 356 oxide cells both constants were a median 2% above those of a method in VASP, whose static constant erred by about 25% against measured oxides. That one was 1.6 to 1.8 times too high for five of nine films with much La or Zr, and only 0.4 to 0.6 of the four highest measured constants, those of Nb₂O₅, SrTa₂O₆, LaLuO₃ and a bismuth borate.", "electronic_dielectric_constant": 4.31, "static_dielectric_constant": 18.7, "mean_born_charges_e": {"Nb": 6.5, "O": -2.48, "Si": 4.31, "Ta": 6.28, "Ti": 4.86}}, "run_times": ["r²SCAN+rVV10 relaxation, perturbation theory with a field and Allen–Feldman sums in our DFT code (100 atoms): 697 s on 16 vCPUs (AMD EPYC)."]}